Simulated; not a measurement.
{"formula": "FeS2", "space_group": "Pa-3", "property": "the electronic and static permittivities, Born charges and optical vibrations at Γ", "method": {"name": "the dielectric response, starting from the crystal as relaxed in PBEsol", "program": "our DFT code", "run_in": "PBEsol", "as_run": ["Our DFT code calculated the response to a field and the vibrations at Γ by perturbation theory in PBEsol, for the relaxed crystal."], "by_quantity": ["birefringence: PBEsol, of the electrons alone, at long wavelengths; in size", "refractive index: PBEsol, of the electrons alone, at long wavelengths"], "in_general": "Perturbation theory gives the electronic permittivity and, except in most magnets, the Born charges. Where it can't take the ground state's functional, another stands in. Harmonic vibrations give the ions' part. Against measurements, r²SCAN's electronic permittivity was typically 5% off (HSE06's 2%), at worst 31% high or 66% low, and the top frequency 3%. Across 120 crystals, r²SCAN's static permittivity was typically 4% off below 20, and 21% above. Our DFT code gives the electrons' response and force constants. A repeat uses VASP. Our own scripts take slopes where runs give only forces or Berry phases, impose symmetry and sum rules, find the modes, and apply Gonze and Lee's formulas.", "caveats": ["In our tests r²SCAN's ε∞ was 7% above measurement in GaAs, but 29% in Cu₂O, whose band edge has d states."]}, "notes": ["Our DFT code calculated the response to a field and the vibrations at Γ by perturbation theory in PBEsol, for the relaxed crystal."], "caution": "Some of these results are doubtful; see the notes after them.", "structure": {"cell": {"a": 5.323}, "sites": [["Fe", "4a", 0, 0, 0], ["S", "8c", 0.3817, 0.3817, 0.3817]], "relaxed_in": "PBEsol", "starting_structure": "a measured one from the Crystallography Open Database"}, "values": {"electronic_permittivity": 20.47, "static_permittivity": 28.0, "refractive_index": 4.524, "birefringence": 0, "lowest_optical_vibration_at_Γ_in_cm⁻¹": 222, "highest_vibration_at_Γ_without_the_longitudinal_shift_in_cm⁻¹": 444, "highest_vibration_at_Γ_with_the_longitudinal_shift_in_cm⁻¹": 473}, "notes_on_the_results": {"notes": ["Electronic permittivity ε∞, with the ions held: 20.47. Well below the gap and above the vibrations, the mean gives a refractive index of 4.524. In PBEsol, whose gaps are usually too narrow, the least direct gap is only 0.31 eV, so the index and the figures that follow from it may be too large. In our tests r²SCAN's ε∞ was 7% above measurement in GaAs, but 29% in Cu₂O, whose band edge has d states.", "Born charges in e, as means over directions: Fe −5.22, S +2.61.", "Static permittivity, with the ions free and the cell held: 28.0. Of the 7.56 that the ions add to the mean, 5.79 comes from the vibration at 412 cm⁻¹ (kinetic energy 52% Fe and 48% S) and 0.98 from that at 364 cm⁻¹ (58% Fe and 42% S). The lowest vibration that adds 0.1 or more is at 306 cm⁻¹ (76% Fe and 24% S), and adds 0.43. The polar vibrations' mean frequency, weighted by what each adds and taken over inverse squares, is 394 cm⁻¹.", "Optical vibrations at Γ, without the longitudinal shift, in cm⁻¹: 222, 224* (×3), 251 (×2), 306* (×3), 342, 350 (×2), 357 (×3), 364* (×3), 382* (×3), 382, 387 (×2), 401 (×3), 412* (×3), 444 (×3). Those marked * are infrared-active. The lowest one's kinetic energy is 64% Fe and 36% S, and the highest one's 100% S. With the field that a long polar wave brings, the highest frequency in any direction is 473 cm⁻¹, and that vibration's kinetic energy is 54% Fe and 46% S."], "on_the_method": {"caveats": ["In PBEsol, whose gaps are usually too narrow, the least direct gap is only 0.31 eV, so the index and the figures that follow from it may be too large."]}}, "run_times": {"this_calculation": ["Our DFT code, PBEsol DFPT Γ-point phonons, permittivity and Born charges with their ground state (12 atoms, 250 k-points, 360-point k-mesh for the field's response in a reduced basis, 1,600-point k-mesh for the sum of the electric susceptibility): 5.2 min on 16 vCPUs (Intel Xeon)."]}}